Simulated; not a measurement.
{"material": "amorphous As₃₉S₆₁", "nominal_atomic_percent": {"As": 39.0, "S": 61.0}, "how_its_cells_were_made": "A learned potential (a NEP) cooled 6 melts of about 100 atoms (starting temperature 1200 K) at 0.7 K/ps, under 0.3 GPa, and another, PET-MAD, annealed them. VASP, in r²SCAN+rVV10 without spin, then relaxed each glass's atoms and volume at 0 K. The melts were cooled under a load, which was chosen to bring six trial glasses near their measured densities. So fast a quench leaves more disorder than a real glass has, and the composition may really crystallise or unmix.", "cell": "Number 2 of 6. One cell's values scatter about the glass's.", "atoms_in_the_cell": {"As": 40, "S": 62}, "structure": {"method": "A learned potential's quench, last relaxed in r²SCAN+rVV10 by our DFT code.", "cubic_cell_side_angstrom": 13.94, "positions_angstrom": {"As": [[11.51, 4.69, 3.12], [11.45, 7.85, 2.59], [4.16, 10.6, 4.86], [3.72, 9.05, 7.9], [8.41, 5.58, 2.3], [13.15, 9.05, 6.94], [4.58, 6.71, 5.59], [5.34, 2.83, 10.58], [13.61, 5.3, 5.9], [8.66, 10.28, 13.17], [9.29, 2.41, 5.6], [13.11, 2.92, 13.06], [8.61, 7.69, 10.83], [6.23, 12.85, 8.16], [2.55, 3.32, 11.85], [1.97, 6.32, 10.06], [10.13, 2.92, 11.94], [12.76, 12.45, 7.39], [12.94, 13.09, 0.69], [10.04, 6.79, 7.76], [5.53, 4.59, 2.22], [8.54, 12.33, 10.35], [9.61, 1.71, 3.14], [3.34, 9.04, 11.55], [3.9, 13.68, 3.69], [4.27, 0.56, 13.85], [12.32, 1.55, 5.52], [13.92, 3.95, 8.61], [10.25, 10.26, 7.76], [9.81, 12.26, 4.12], [4.47, 12.47, 11.03], [12.94, 10.7, 12.48], [7.65, 9.87, 4.47], [6.91, 7.16, 13.58], [3.54, 7.22, 0.7], [12.58, 1.13, 9.93], [0.14, 10.02, 1.72], [1.98, 6.6, 3.46], [8.07, 3.72, 8.42], [2.83, 2.66, 2.48]], "S": [[10.4, 1.08, 10.64], [6.73, 4.56, 10.1], [8.68, 8.61, 7.84], [9.06, 6.85, 12.91], [4.1, 13.06, 8.89], [3.64, 12.68, 5.66], [8.43, 13.73, 3.07], [2.64, 11.12, 11.1], [3.28, 0.3, 11.8], [4.7, 3.78, 12.55], [5.18, 7.33, 8.65], [11.72, 0.98, 3.29], [0.63, 11.93, 13.52], [2.29, 1.26, 4.15], [11.38, 12.18, 13.21], [6.6, 9.31, 12.88], [13.64, 4.21, 3.91], [6.97, 11.02, 9.31], [10.49, 0.72, 6.53], [10.99, 6.48, 4.42], [1.38, 8.43, 10.6], [5.93, 10.96, 3.46], [6.99, 4.88, 3.95], [7.87, 12.32, 12.55], [8.17, 5.6, 7.15], [12.8, 9.01, 0.12], [0.48, 10.96, 7.09], [13.44, 8.54, 3.39], [12.77, 11.72, 2.49], [1.3, 3.97, 6.76], [13.8, 1.11, 11.85], [8.41, 11.55, 5.83], [11.96, 5.98, 1.34], [6.36, 2.9, 7.12], [12.03, 4.11, 11.46], [11.09, 2.24, 13.9], [2.32, 1.31, 0.69], [5.09, 2.41, 2.51], [11.3, 9.75, 5.79], [12.0, 9.19, 8.87], [2.65, 7.93, 6.33], [3.24, 3.34, 9.69], [13.89, 0.15, 6.35], [10.19, 6.32, 10.0], [7.36, 0.24, 9.67], [1.5, 5.35, 12.07], [9.14, 10.47, 2.86], [2.7, 9.1, 13.75], [13.11, 12.89, 9.64], [7.34, 7.58, 1.84], [4.31, 12.33, 0.78], [7.36, 4.24, 0.81], [4.57, 5.7, 7.61], [13.86, 6.17, 9.11], [7.3, 1.43, 5.98], [2.86, 12.23, 2.21], [5.41, 10.0, 6.66], [3.54, 5.08, 4.45], [1.75, 5.9, 1.34], [9.76, 9.69, 11.19], [12.05, 4.21, 7.3], [3.5, 8.16, 2.77]]}}, "density": {"method": "The volume that VASP's r²SCAN+rVV10 gave after the learned potential's quench.", "known_error": "It was about 4% under the measured density in 32 chalcogenide glasses and films.", "g_per_cm3": 3.06}, "thermal_conductivity": {"method": "Calculated by the harmonic theory of Allen and Feldman, in r²SCAN+rVV10 without spin, by our plane-wave PAW DFT code. That relaxed the cell's atoms again at its volume, to 0.003 eV/Å, and found its force constants by perturbation theory, at 300 eV and Γ. They were interpolated to 4×4×4 wavevectors, with the long-ranged forces of the Born charges. A mode's diffusivity sums its couplings to the others by the heat flux, and we gave that sum's delta function a Gaussian's standard deviation of 0.56 meV, which is four spacings of the lower half of the modes. The modes have Bose–Einstein statistics, and the structure is frozen at every temperature. Anharmonicity, the long free paths of sound waves, any electrons' heat and a film's interfaces are left out.", "known_error": "It usually reads low, and it failed its check on changes. For about 35 chalcogenide glasses and films at room temperature, it gave a median of about 0.75 of the measured value, and 0.6 to 1.15 for eight in ten. Most bulk selenides read about 0.7, as did Ge₂Sb₂Te₅, the best-measured film, while one laboratory's films and two Te-rich glasses mostly read high. It followed the changes among bulk Ge–Ga–Se glasses, but among like tellurides it did worse than assuming none. Other temperatures are unchecked, and many such glasses soften or crystallise below 600 K.", "at_300_k_w_per_m_k": 0.166, "along_x_y_and_z_at_300_k_w_per_m_k": [0.137, 0.199, 0.163], "by_temperature_w_per_m_k": {"100 K": 0.133, "150 K": 0.149, "200 K": 0.158, "250 K": 0.163, "300 K": 0.166, "400 K": 0.17, "500 K": 0.172, "600 K": 0.173}}, "dielectric_response": {"method": "Perturbation theory in r²SCAN+rVV10 by our DFT code, on one shifted k-point, with the ions' part from the harmonic modes at Γ. One soft mode can dominate that part in a cell.", "known_error": "These weren't checked against measurements, and defect levels in a quenched cell's gap can inflate them. In 99 chalcogenide cells the electronic constant was a median 6% above that of a method in VASP, and the static one 9%.", "electronic_dielectric_constant": 5.93, "static_dielectric_constant": 8.61, "mean_born_charges_e": {"As": 1.9, "S": -1.23}}, "run_times": ["r²SCAN+rVV10 relaxation, perturbation theory with a field and Allen–Feldman sums in our DFT code (102 atoms): 616 s on 16 vCPUs (AMD EPYC)."]}